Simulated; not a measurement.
{"step": "Zn(C2H5)* + MoCl5* → Zn(C2H5)Cl* + MoCl4*", "face": "Mo(110)", "about": "Part of a network of reactions for the thermal atomic layer deposition of Mo on itself. The slab was cut from the crystal at rev-vdW-DF2's lattice (a = 3.149 Å), and is 6.7 Å thick, with its lowest 50% of atoms held. In rev-vdW-DF2's tests of this slab with Cl, CO and an adatom, a finer k-mesh than the energies' moved an energy of adsorption by up to 0.03 eV (1.5%), a wider cell (where the site was the same) by 0.02 eV (0.8%), and more held layers by 0.02 eV (0.9%), where the percentages are of those energies' mean size. ", "method": "Plane-wave PAW DFT in our DFT code. rev-vdW-DF2 made the structures and vibrations, from starts that learned potentials proposed, and r²SCAN+rVV10, optB88-vdW and RPBE are single points on those structures. optB88-vdW is close kin to rev-vdW-DF2, so their agreement shows little, and RPBE has no dispersion, so it binds large fragments too weakly. A star marks what is adsorbed. Each fragment is alone in its cell on a clean face, where a film that grows is crowded and rough. Energies are electronic, with no zero-point energy unless they say so. The slab is Mo64, with its lowest 32 atoms held, in a cell of 1.12 nm² by 25 Å, with a dipole correction. Its k-mesh is 2×2 shifted for structures and 3×3 for energies, which are extrapolated from a Gaussian smearing of 0.2 eV. Each energy had a search for lower electronic states. rev-vdW-DF2's also tested for a magnet, and the other methods have spin only where it found one. Reactants and products are each at their lowest found, and apart, from runs that aren't among those timed here. For a metal complex that any cycle doses, a whole silane, H2, O2, O3 and N2O, that is only among the forms in which it lands from the gas.", "search": "The learned potential PET-MAD began 36 scans and 80 guesses with the bonds half made, and refined the lowest.", "known_errors": ["Against 9 binding energies of H, O and small molecules on Ru, Rh and Ir, derived from measurements, the mean absolute error was 0.33 eV (29% of the mean size) in rev-vdW-DF2, 0.49 (43%) in r²SCAN+rVV10, 0.33 (29%) in optB88-vdW and 0.29 (25%) in RPBE. In rev-vdW-DF2, all of them were too strong. RPBE's error is mostly that of NH₃ and two alkanes, which it binds too weakly or not at all. In rev-vdW-DF2, 7 differences between them of over 0.2 eV (0.61 on average) were 25% off, and 100% had the right sign. So rev-vdW-DF2 missed our pass mark (0.2 eV and 25%, with differences under 50% off and 85% right in sign). Trends between faces are barely tested. No measured case had a halogen, a precursor or a large ligand, or was on Mo or a compound.", "In all 26 whole reactions that were checked against tabulated enthalpies (of metal halides, carbonyls and RuO₄), all four methods put the way from the gaseous precursor to the film too far uphill, by a mean 1.6 to 1.9 eV a molecule (47% to 57% of the mean size). Their spread doesn't show this error, and how it's shared among the steps is unknown.", "A random 162 steps were searched again on PET-MAD alone, about three times as hard and from another seed. In rev-vdW-DF2 its top was over 0.1 eV lower (about 14% of a typical barrier) in 24, and that much higher in 11. Only 10 of the lower ones were converged saddles that lead to the products, and those were at most 0.5 eV lower.", "As a test of the program alone, VASP made r²SCAN+rVV10 single points on the same structures for 1099 steps of smaller fragments without spin. Its barriers differed from our DFT code's by a mean 0.004 eV (0.6% of their mean size), and by at most 0.03."], "outcome": "Its barrier is unknown, which doesn't show that the step is slow. The search with the potential found no path from these reactants to these products.", "notes": ["Zn(C2H5)Cl* has no energy, as it relaxed to Zn(C2H5)* + Cl*."], "run_times": ["a search for a fragment's poses with the learned potential PET-MAD (72 atoms): 398 s on 16 vCPUs (AMD EPYC).", "a search for a step's saddles with the learned potential PET-MAD (78 atoms): 1,371 s on 16 vCPUs (Intel Xeon)."]}